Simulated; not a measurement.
{"formula": "La4Y3ScS8", "space_group": "R-3m", "property": "plasma frequency and Fermi velocity", "method": {"name": "r²SCAN", "program": "The DFT code and BoltzTraP2 26.3.1", "known_error": "In our tests on 28 metals, its plasma frequencies missed the measured ones by 13% in the median and were mostly too high, most of all in the magnets Fe and FeSn, at 1.7 and 2.6 times the measured."}, "notes": ["BoltzTraP2 interpolated the bands from 9224 irreducible k-points. The sums over the Fermi surface are at 300 K, without spin–orbit coupling. The plasma frequency is Drude's, unscreened. All electrons are taken to have one mean free path λ, which isn't calculated. Correlations that make electrons heavier are left out."], "structure": {"cell": {"a": 7.935, "c": 20.061}, "sites": [["La", "3a", 0, 0, 0], ["La", "9e", 0.5, 0, 0], ["Y", "9d", 0.5, 0, 0.5], ["Sc", "3b", 0, 0, 0.5], ["S", "6c", 0, 0, 0.2427], ["S", "18h", 0.1626, 0.8374, 0.5743]], "relaxed_in": "r²SCAN", "starting_structure": "a calculated one from the Alexandria database"}, "values": {"plasma_frequency_eV": 5.05, "rms_fermi_velocity_1e5_m_per_s": 6.9, "resistivity_times_mean_free_path_1e-16_ohm_m2": 14.0, "lowest_plasma_frequency_eV": 4.97, "highest_plasma_frequency_eV": 5.2, "resistivity_times_mean_free_path_along_best_axis_1e-16_ohm_m2": 13.1, "resistivity_times_mean_free_path_along_worst_axis_1e-16_ohm_m2": 14.6}, "ground_state": {"method": "r²SCAN", "program": "dft", "energy_above_hull_meV_per_atom": 17, "magnetic_order": "none"}, "notes_on_the_results": {"notes": ["The plasma frequency is 4.97 eV in the ab plane and 5.20 along c, with a root mean square of 5.05. On their own k-mesh, these sums have 0.47 states per eV and atom at the Fermi level.", "The resistivity times λ is 14.6 × 10⁻¹⁶ Ω m² in the ab plane and 13.1 along c, with a harmonic mean of 14.0."]}, "run_times": {"this_property": ["r²SCAN single point with band energies, 21 runs (16 atoms, 5×5×5 k-mesh): from 10 s (bands at 32 k-points) to 89 s (bands at 1,318 k-points) on 16 vCPUs (AMD EPYC), summing to 18 min.", "BoltzTraP2, band interpolation and Boltzmann transport, 5 runs (16 atoms): from 4 s (9 bands, 32 irreducible k-points) to 11 s (8 bands, 1,156 irreducible k-points) on 4 vCPUs (AMD EPYC), summing to 32 s.", "BoltzTraP2, band interpolation and Boltzmann transport, 2 runs (16 atoms, 8 bands): 79 s (3,281 irreducible k-points) and 6.0 min (9,224 irreducible k-points) on 32 vCPUs (AMD EPYC).", "Together these used 8.7 vCPU-hours."]}}